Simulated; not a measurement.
{"formula": "Li2CdSnS4", "space_group": "Pmn2_1", "property": "Bader charges", "method": {"name": "r²SCAN, with Bader's analysis of the density", "program": "our DFT code", "known_error": "In our tests on over 100 crystals, our DFT code's and VASP's mean charges of an element differed by 0.01 e in the median, and by about 0.3 e at most, in perchlorates, where our DFT code's match a calculation with all the electrons."}, "notes": ["A Bader charge is not an oxidation state: in a salt it's usually smaller, and in an alloy it also counts how the atoms share the space.", "Our own script averages the atoms' charges, and gives any maximum of the density on a bond between two like atoms of a non-metal or metalloid to those atoms.", "The values leave out spin–orbit coupling.", "The remaining notes are on the crystal's structure and ground state.", "The gap in r²SCAN is typically 20 to 30% too narrow, by our tests."], "values": {"mean_charges_e": {"Li": 0.89, "Cd": 0.95, "Sn": 1.63, "S": -1.09}, "mean_basin_volumes_Å3": {"Li": 3.7, "Cd": 20.5, "Sn": 18.4, "S": 34.1}}, "structure": {"cell": {"a": 8, "b": 6.988, "c": 6.536}, "sites": [["Li", "4b", 0.2482, 0.1684, 0], ["Cd", "2a", 0, 0.3419, 0.5], ["Sn", "2a", 0, 0.6698, 0.9977], ["S", "2a", 0, 0.3424, 0.1089], ["S", "2a", 0, 0.6847, 0.63], ["S", "4b", 0.2408, 0.8375, 0.1257]], "relaxed_in": "r²SCAN", "starting_structure": "a measured one from the Crystallography Open Database"}, "ground_state": {"method": "r²SCAN", "program": "our DFT code", "energy_above_hull_meV_per_atom": 0, "magnetic_order": "none"}, "run_times": {"this_property": ["Our DFT code, r²SCAN single point with Bader charges (16 atoms, 120 k-points): 32 s on 4 vCPUs (AMD EPYC)."]}}